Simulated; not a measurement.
{"formula": "Zn3BeS4", "space_group": "I-42m", "property": "vacancy", "of": {"defect": "S vacancy", "charge": 0}, "method": {"name": "r²SCAN supercell, relaxed in a fixed cell", "program": "dft", "known_error": "In 25 pure metals the vacancy's energy was 0.3 eV from the measured one on average and up to 1.1 eV off, and five vacancies other than O's in compounds with a gap were 0.2 to 1.1 eV too low; no alloy or metallic compound was checked, and of magnetic compounds only two oxides, whose O vacancies were 0.3 and 0.9 eV too high."}, "notes": ["It is in a supercell of 64 atoms that repeats every 10.5 Å.", "In the compound the chemical potential of S is at most its element's, and wherever it is lower, the vacancy costs less by as much.", "Only the neutral defect was calculated, though in a crystal with a gap a charged one may cost less.", "The remaining notes are on the crystal's structure and ground state.", "The gap in r²SCAN is typically 20 to 30% too narrow, by our tests."], "structure": {"cell": {"a": 5.262, "c": 10.485}, "sites": [["Zn", "2a", 0, 0, 0], ["Zn", "4d", 0, 0.5, 0.25], ["Be", "2b", 0, 0, 0.5], ["S", "8i", 0.2329, 0.2329, 0.382]], "relaxed_in": "r²SCAN", "starting_structure": "a calculated one from the Alexandria database"}, "values": {"formation_energy_with_its_atom_put_in_its_element_eV": 3.83, "the_same_with_no_atom_moved_eV": 4.8, "element_as": "orthorhombic S₈ (space group Fddd)", "change_of_net_moment_muB": 0.0}, "ground_state": {"method": "r²SCAN", "program": "dft", "energy_above_hull_meV_per_atom": 12, "magnetic_order": "none"}, "notes_on_the_results": {"notes": ["Relaxing moves the nearest atoms: 1 Be by 0.54 Å outwards; 3 Zn by 0.47 Å inwards on average. The distances that shorten by 0.4 Å or more, to under 3.6 Å, are 3 Zn–Zn from 3.72 to 2.82 Å.", "The crystal's gap in r²SCAN is 3.37 eV, and the vacancy leaves no level deep in it, and no free electrons or holes. Its empty levels lie down to about 0.2 eV under the conduction band, and its filled levels lie in the valence band or near it, so any electrons that it frees lie that low, which doesn't rule out a deep donor.", "A learned potential (PET-OMat) gave DFT its first guess, and found no other low minimum by pushing the atoms around this vacancy. From the undistorted crystal, DFT reached the same energy."]}, "run_times": {"this_property": ["The learned potential PET-OMat, relaxations of a supercell with a vacancy (63 atoms, 1 defect position): 24 s on 16 vCPUs (Intel Xeon).", "r²SCAN relaxation in a fixed cell, 3 runs (9 k-points): from 20 s (64 atoms, 5 steps) to 29 s (63 atoms, 7 steps) on 16 vCPUs (AMD EPYC), summing to 76 s.", "r²SCAN single point, 6 runs (63 atoms): from 13 s (9 k-points) to 32 s (9 k-points, spin-polarised) on 16 vCPUs (AMD EPYC), summing to 2.6 min.", "r²SCAN single point, 2 runs (8 atoms): 5 s (72 k-points) and 8 s (128 k-points) on 4 vCPUs (AMD EPYC).", "Together these used 69 vCPU-minutes.", "Its runs, timed or not, include those on the perfect crystal, but not any shared ones behind its element's energy."]}}